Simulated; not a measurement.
{"formula": "Co2FeRhSe6", "space_group": "R3", "property": "electric field gradients and quadrupole couplings", "method": {"name": "r²SCAN", "program": "dft", "known_error": "In our tests on 74 crystals, none a known magnet or with a U, 83 quadrupole couplings lay typically 10% from the measured ones, but small ones can be far off, and in four salts with nearly degenerate d orbitals Fe's Mössbauer splittings were mostly 1.6 to 3 times too large."}, "notes": ["The gradients are for atoms at rest. Vzz is the tensor's principal value of largest size. A coupling is the size of eQVzz/h, for the isotope's tabulated quadrupole moment Q (Stone, IAEA, INDC(NDS)-0833, 2021). A site's number counts its element's sites in the structure's order.", "The gradients are those of the magnetic state, whose order, uneven filling of the orbitals or slight distortion can give a site a gradient or an asymmetry that the structure's symmetry forbids. Where it makes a site's atoms differ, the largest is given. An NQR line leaves out the hyperfine field of that order, which would split it.", "The remaining notes are on the crystal's structure and ground state.", "Without a U, r²SCAN can turn an insulating sulfide or selenide with moments into a metal, as r²SCAN did GaV₄S₈ in our tests, though most such metals had no gap in HSE06 either.", "r²SCAN can give a metal moments that are too large, or that the real one lacks, and can choose the wrong order."], "caution": "Some of these results are doubtful; see the notes after them.", "structure": {"cell": {"a": 6.144, "c": 15.938}, "sites": [["Co", "3a", 0, 0, 0], ["Co", "3a", 0, 0, 0.5008], ["Fe", "3a", 0, 0, 0.6953], ["Rh", "3a", 0, 0, 0.1976], ["Se", "9b", 0.0071, 0.3141, 0.0963], ["Se", "9b", 0.0115, 0.7022, 0.5995]], "relaxed_in": "r²SCAN", "starting_structure": "a calculated one from the Alexandria database"}, "values": {"sites": {"Co1": {"Vzz_1e21_V_per_m2": 0.27, "asymmetry": 0.0, "Vzz_axis": "along c", "isotope": "59Co", "quadrupole_coupling_size_MHz": 2.7, "highest_NQR_line_MHz": 0.58}, "Co2": {"Vzz_1e21_V_per_m2": 1.79, "asymmetry": 0.0, "Vzz_axis": "along c", "isotope": "59Co", "quadrupole_coupling_size_MHz": 18.1, "highest_NQR_line_MHz": 3.89}, "Fe": {"Vzz_1e21_V_per_m2": 9.0, "asymmetry": 0.0}, "Rh": {"Vzz_1e21_V_per_m2": 0.55, "asymmetry": 0.0}, "Se1": {"Vzz_1e21_V_per_m2": -12.9, "asymmetry": 0.25}, "Se2": {"Vzz_1e21_V_per_m2": -11.0, "asymmetry": 0.05}}}, "ground_state": {"method": "r²SCAN", "program": "dft", "energy_above_hull_meV_per_atom": 105, "magnetic_order": "ferrimagnetic"}, "notes_on_the_results": {"notes": ["By Löwdin's projections, Co1's d orbitals hold 7.84 electrons, and dxy + dx²−y² − (dxz + dyz)/2 − dz² is −0.03, with z along the axis of Vzz; Co2's d orbitals hold 7.84 electrons, and dxy + dx²−y² − (dxz + dyz)/2 − dz² is +0.03, with z along the axis of Vzz. These counts move charge from anions to cations, so they compare only between sites with like neighbours, and to about 0.03 electron. A positive imbalance makes Vzz more positive, but uneven p orbitals, which aren't counted, often outweigh it.", "At Fe, Rh, Se1 and Se2, a coarser mesh of k-points may change the gradient by up to a quarter, or by 0.04 × 10²¹ V/m² where it is small."]}, "run_times": {"this_property": ["r²SCAN single point with electric field gradients, 2 runs (10 atoms, spin-polarised): 2.1 min (11×11×11 k-mesh) and 4.5 min (2,646 k-points) on 16 vCPUs (AMD EPYC).", "r²SCAN single point (10 atoms, 8×8×8 k-mesh, spin-polarised): 67 s on 16 vCPUs (AMD EPYC).", "Together these used 2.1 vCPU-hours."]}}